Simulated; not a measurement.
{"formula": "BaSi7P10", "space_group": "P1", "property": "barrier to an ion's migration", "of": {"ion": "Ba", "charge": 2, "mechanism": "vacancy", "path": "the easiest"}, "method": {"name": "r²SCAN in a supercell, on paths from nudged elastic bands in the learned potential PET-MAD", "program": "The DFT code, with UPET 0.3.1 and ASE 3.30 for the paths", "known_error": "For doubly charged ions in crystals without moments we have compared only four barriers with measurements, which plain r²SCAN missed by 0.1 to 0.3 eV, three of them too low; the highest of those barriers is about 2.7 eV."}, "notes": ["The barrier is the least energy, above the lowest form of one isolated vacancy, at which the hops that were found join into an endless path. The energy to make the vacancy, its binding to other defects, and zero-point motion are left out.", "The supercell has 72 atoms and repeats every 11.0 Å, with the crystal's lattice held. The vacancy is made by removing Ba²⁺, against a uniform background charge, so no polaron goes with it.", "The potential's own figures and the size corrections come from structures that the learned potential PET-MAD relaxed and DFT didn't. The potential was trained on r²SCAN, and has no notion of charge.", "Each energy has its own size correction, for the strain between the defect and its periodic copies, which the potential finds in a cell of 288 atoms. By a sum over point charges, the charge's interaction with its copies makes the barrier too high by about 1.0 eV divided by the static permittivity, which wasn't calculated.", "Fixed settings of the search for hops, unless a run says otherwise: BFGS relaxes the defect's forms to 0.015 eV/Å or for 150 steps, whichever comes first. Each hop is first relaxed halfway along, in up to 5 of the roomiest ways past the atoms in between. Only hops that may bear on a barrier, and a few more, get a band, by one of those ways. Another way gets one only if its middle lies below that band's top, so a lower way can be missed. A band starts with 5 to 9 images between its ends, and has springs of 1 eV/Å² and the improved tangent. FIRE moves it to 0.3 eV/Å or for 25 steps, and then, with its top image climbing and looser limits for the others, to 0.04 eV/Å or for 80 steps. A band that passes a resting place is split there. A top image that hasn't settled is then moved on its own, by BFGS. A hop is given up if its ends relax to other places, if over 0.12 eV/Å is left on its top image, or if an atom jumps over 2.2 Å between images. In a larger cell BFGS relaxes each form and saddle to 0.01 eV/Å or for 110 steps, with a saddle kept from moving along its unstable mode, or along its band if none is found. It counts as lost there if its fastest atom's distance to one of its 4 nearest neighbours changes by over 0.3 Å. Any band still running 120 minutes into the search is stopped, and so is any relaxation at 180 minutes.", "Fixed settings of the denser bands in PET-MAD: up to 12 hops that still have no saddle, and may decide the easiest path or the barrier that was asked for, get such bands from two starts, and keep the lower. Those have 7 to 35 images between their ends, whatever number the run has set, and springs of 5 eV/Å². FIRE moves them whole for up to 250 steps, and only then do their top images climb, by BFGS. They are given up 220 minutes into the search, and in this potential the search's other two limits on time are 180 minutes longer than usual.", "Fixed settings of DFT's correction of a hop: it takes up to 10 quasi-Newton steps, which start from the potential's force constants and move no atom over 0.2 Å. They end once the next is predicted to change the energy by under 0.02 eV, or 0.06 after the last that is allowed, and that change is added. A saddle whose first forces reach 0.15 eV/Å (rms) is also tested by a step off it, if any step is left."], "caution": "Some of these results are doubtful; see the notes after them.", "structure": {"cell": {"a": 6.218, "b": 8.157, "c": 8.203, "alpha": 106.8, "beta": 98.75, "gamma": 105.32}, "sites": [["Ba", "1a", -0.002, 0.0011, 0.0004], ["Si", "1a", 0.0407, 0.825, 0.4482], ["Si", "1a", 0.2354, 0.586, 0.0878], ["Si", "1a", 0.4145, 0.2986, 0.7394], ["Si", "1a", 0.4861, 0.6427, 0.5236], ["Si", "1a", 0.5692, 0.0114, 0.3634], ["Si", "1a", 0.6651, 0.3833, 0.1722], ["Si", "1a", 0.9463, 0.4645, 0.6196], ["P", "1a", 0.1008, 0.3566, 0.8182], ["P", "1a", 0.2087, 0.7265, 0.6459], ["P", "1a", 0.2784, 0.092, 0.4575], ["P", "1a", 0.3527, 0.4327, 0.2535], ["P", "1a", 0.4493, 0.8453, 0.0837], ["P", "1a", 0.5436, 0.1678, 0.9136], ["P", "1a", 0.6659, 0.554, 0.7262], ["P", "1a", 0.7554, 0.9069, 0.5576], ["P", "1a", 0.8352, 0.255, 0.3486], ["P", "1a", 0.9178, 0.6393, 0.1659]], "relaxed_in": "r²SCAN", "starting_structure": "a calculated one from the Open Quantum Materials Database"}, "values": {"barrier_eV": 4.78, "path_crosses_the_crystal": "along a", "hops_calculated_in_DFT": [{"between": "two Ba sites", "length_Å": 6.22, "direction": "along a", "saddle_above_the_lowest_form_eV": 4.78}], "neighbours_of_the_moving_ion": {"at_the_limiting_saddle": "3 P at 2.80 to 2.88 Å and 6 Si at 3.54 to 4.08 Å", "nearest_other_atom_there": "P at 3.54 Å", "nearest_P_when_it_is_on_its_lattice_site": "12 at 3.43 to 3.76 Å"}, "size_correction_in_the_barrier_eV": -0.08, "by_the_learned_potential_alone": {"barrier_eV": 4.59, "energies_along_the_limiting_hop_without_size_correction_eV": [0.0, 0.47, 1.48, 2.84, 4.12, 4.67, 4.25, 3.28, 1.82, 0.54, 0.0], "limiting_hop_bows_by_Å": 0.7}}, "ground_state": {"method": "r²SCAN", "program": "dft", "energy_above_hull_meV_per_atom": 0, "magnetic_order": "none"}, "notes_on_the_results": {"notes": ["On the potential's vacancy and saddle, r²SCAN found forces of 0.11 eV/Å (rms). Relaxing them in r²SCAN moved atoms by up to 0.11 Å. That took 1 step for the vacancy and 2 steps for the saddle.", "No barrier is given for all three directions, since the search in the learned potential found no path in all three directions among the hops of up to 8.5 Å that it screened. It dropped 2 of those, for lying over about 5 eV halfway or for sliding to another resting place. Longer hops weren't tried.", "The potential's own barrier is rough, as any over 3 eV is, since a potential learns few cells that are so squeezed.", "In the supercell the potential has 4.67 eV for the saddle that limits its own easiest path, and on the same structures, with no atom moved, a second potential, PET-OMat, has 4.23 eV.", "The search follows a limited number of forms and hops, and can miss a lower path. Of 3 candidate hops, 1 was followed to a saddle.", "The remaining notes are on the crystal's structure and ground state.", "At its size, the gap in r²SCAN is typically 20 to 40% too narrow, by our tests, and can be under half the real one."]}, "run_times": {"this_property": ["The learned potential PET-MAD, relaxations and nudged elastic bands for a vacancy's hops, then single points of the smaller cell in PET-OMat (71 atoms, at least 1 path, minima and saddles relaxed again with 287 atoms): 2.6 min on 16 vCPUs (AMD EPYC).", "The learned potential PET-MAD, finite-difference Hessian to precondition DFT's steps, 2 runs (71 atoms): 51 to 65 s each on 4 vCPUs.", "r²SCAN single point, 5 runs (71 atoms, 1 k-point, charged cell): 26 to 36 s each on 4 vCPUs (Intel Xeon), summing to 2.6 min.", "Together these used 60 vCPU-minutes."]}}